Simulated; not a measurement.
{"formula": "HfZrIrCu", "space_group": "F-43m", "property": "orbital make-up of the electronic states", "method": {"name": "r²SCAN, with Löwdin's projections of the states", "program": "our DFT code", "known_error": "In our tests on 61 crystals, our DFT code and VASP agreed within 0.05 eV on a centre and 1 point on a share nine times in ten, but another choice of orbitals often changes a share by 10 to 60% of itself, and typically moves a centre by 0.1 eV, or by 0.3 for an early metal's d and 0.7 for a metal's p."}, "notes": ["Our DFT code projects the states on free atoms' orbitals, made orthogonal by Löwdin's method, and our own script averages over energy, so counts and shares are approximate.", "A shell's centre is the mean energy of the middle 80% of its filled states, over all its element's atoms, and its marks are the means around their 10% and 90% points. Its count includes its share of the bonds, so a formally empty shell has one too.", "Energies are from the Fermi level, and states are counted down to −12 eV, or −17 for Hf 5d and Zr 4d. A shell may have gaps between its marks, so its centre is a mean and needn't be a level. Weight in a distant band can pull a mark far out, and the centre too.", "Densities of states are of both spins, and are converged to about 5%, except beside narrow peaks and in dips. Those at the Fermi level are averaged over about 0.1 eV, so beside a steep edge they take in its tail.", "The rest of the states lies in shells that aren't named, such as most elements' outer s, or in no orbital, as between the atoms. Most metals' empty p shells aren't projected on, so their neighbours' counts and shares take in part of that weight.", "These states are calculated without spin–orbit coupling, which would split Hf 5d and Ir 5d."], "values": {"filled_shells": {"Hf 5d": {"electrons_per_atom": 3.0, "centre_eV": -2.95, "lower_mark_eV": -5.2, "upper_mark_eV": -0.4}, "Zr 4d": {"electrons_per_atom": 3.1, "centre_eV": -2.83, "lower_mark_eV": -5.2, "upper_mark_eV": -0.3}, "Ir 5d": {"electrons_per_atom": 7.9, "centre_eV": -3.59, "lower_mark_eV": -4.8, "upper_mark_eV": -2.1}, "Cu 3d": {"electrons_per_atom": 9.7, "centre_eV": -3.47, "lower_mark_eV": -4.4, "upper_mark_eV": -2.5}}, "states_at_the_fermi_level_per_eV_per_atom": 0.71, "mean_states_per_eV_per_atom_in_ranges_from_the_fermi_level": {"−1.5 to 0 eV": 0.59, "−0.3 to 0 eV": 0.71, "0 to 0.3 eV": 0.56, "0 to 1.5 eV": 1.05}, "shares_at_the_fermi_level_percent": {"Zr 4d": 35, "Hf 5d": 28, "Ir 5d": 13, "Cu 3d": 6, "the rest": 18}, "states_at_the_fermi_level_per_eV_per_atom_of_its_element": {"Hf 5d": 0.8, "Zr 4d": 0.99, "Ir 5d": 0.38, "Cu 3d": 0.16}}, "structure": {"cell": {"a": 6.527}, "sites": [["Hf", "4a", 0, 0, 0], ["Zr", "4b", 0.5, 0.5, 0.5], ["Ir", "4c", 0.25, 0.25, 0.25], ["Cu", "4d", 0.75, 0.75, 0.75]], "relaxed_in": "r²SCAN", "starting_structure": "a calculated one from the Alexandria database"}, "ground_state": {"method": "r²SCAN", "program": "our DFT code", "energy_above_hull_meV_per_atom": 76, "magnetic_order": "none"}, "notes_on_the_results": {"notes": ["Within 1.5 eV of the Fermi level the density of states, per eV and atom and averaged over about 0.1 eV, is highest (1.77) at +1.40 eV. Within 1.5 eV of the Fermi level it is lowest (0.41) at the lower end of that range."]}, "run_times": {"this_property": ["Our DFT code, r²SCAN single point with density of states (4 atoms, 10×10×10 k-mesh, 17×17×17 k-mesh for the density of states): 25 s on 4 vCPUs (AMD EPYC)."]}}